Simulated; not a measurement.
{"formula": "Li2PbThSe4", "space_group": "P2/m", "property": "relaxed structure and formation energy", "method": {"name": "r²SCAN+rVV10", "program": "our DFT code"}, "notes": ["A learned potential took the relaxation's first steps, and DFT finished it. No distortion of lower symmetry was looked for, except any that an order of spins or orbitals brings, so the crystal may be unstable against one.", "The values with spin–orbit coupling rest on a further run, with no atom moved. All the others leave it out. In our tests on ThN and ThTe, the coupling raised the formation energy by 0.01 eV per atom in our DFT code, but by 0.06 and 0.03 in VASP.", "The hull is built from a list of measured and predicted phases of these elements, in the same method. Most of those were relaxed by a learned potential and then loosely by DFT, which in a few left the potential's cell as it was.", "In our tests the cohesive energies of Th to Cm missed by up to 1 eV per atom.", "Without spin–orbit coupling, which lowers free atoms of Tl, Pb, Bi and Po, the cohesive energy is too high.", "A label such as Li1 counts that element's sites, in the structure's order.", "The formation energy is relative to bcc Li, fcc Pb, fcc Th and trigonal Se.", "Our list of phases has no other structure of this formula, so none was compared.", "Thorium has no stable isotope, so this crystal is radioactive."], "caution": "Some of these results are doubtful; see the notes after them.", "structure": {"cell": {"a": 6.873, "b": 4.225, "c": 7.35, "beta": 110.06}, "sites": [["Li", "1a", 0, 0, 0], ["Li", "1f", 0, 0.5, 0.5], ["Pb", "1e", 0.5, 0.5, 0], ["Th", "1g", 0.5, 0, 0.5], ["Se", "2m", 0.2367, 0, 0.731], ["Se", "2n", 0.2395, 0.5, 0.2582]], "relaxed_in": "r²SCAN+rVV10", "before_relaxation": {"source": "a calculated one from the Alexandria database", "space_group": "P2/m", "cell": {"a": 6.929, "b": 4.255, "c": 7.41, "beta": 110.02}, "sites": [["Li", "1a", 0, 0, 0], ["Li", "1f", 0, 0.5, 0.5], ["Pb", "1e", 0.5, 0.5, 0], ["Th", "1g", 0.5, 0, 0.5], ["Se", "2m", 0.2369, 0, 0.7295], ["Se", "2n", 0.2411, 0.5, 0.2601]]}}, "values": {"formation_energy_eV_per_atom": -1.425, "energy_above_hull_meV_per_atom": 39, "cohesive_energy_eV_per_atom": 4.36, "band_gap_eV": 1.49, "gap_is_direct": false, "least_direct_gap_eV": 1.77, "density_g_per_cm3": 6.37, "volume_Å3_per_atom": 25.06, "magnetic_order": "none", "formation_energy_with_spin_orbit_eV_per_atom": -1.396, "band_gap_with_spin_orbit_eV": 1.47, "least_direct_gap_with_spin_orbit_eV": 1.75, "dimensions_of_bonding": 3, "is_polar": false, "nearest_neighbours_Å": {"Li–Se": 2.81, "Th–Se": 2.87, "Pb–Se": 3.02}, "neighbours": {"Li1": "6 Se (4 at 2.94 and 2 at 2.96 Å) [LiSe₆ octahedron, angles 83 to 97°]", "Li2": "6 Se (2 at 2.81 and 4 at 2.85 Å) [LiSe₆ octahedron, angles 84 to 96°]", "Pb": "6 Se (2 at 3.02 and 4 at 3.03 Å) [PbSe₆ octahedron, angles 87 to 93°]", "Th": "6 Se (2 at 2.87 and 4 at 2.94 Å) [ThSe₆ octahedron]", "Se1": "3 Li (2 at 2.85 and 1 at 2.96 Å), 1 Th at 2.87 Å and 2 Pb at 3.03 Å", "Se2": "3 Li (1 at 2.81 and 2 at 2.94 Å), 2 Th at 2.94 Å and 1 Pb at 3.02 Å"}, "lowest_mixture_of_other_formulas": [{"formula": "Li2Se", "space_group": "Fm-3m", "share_of_atoms": 0.375, "formation_energy_eV_per_atom": -1.42, "structure_is_from": "the Materials Project"}, {"formula": "ThSe2", "space_group": "Pnma", "share_of_atoms": 0.375, "formation_energy_eV_per_atom": -2.036, "structure_is_from": "the Materials Project"}, {"formula": "PbSe", "space_group": "Fm-3m", "share_of_atoms": 0.25, "formation_energy_eV_per_atom": -0.669, "structure_is_from": "the Materials Project"}], "energy_above_that_mixture_meV_per_atom": 39}, "repeats": [{"of": "relaxation and ground state", "report": ["VASP relaxed Li₂PbThSe₄ again in r²SCAN+rVV10, from our DFT code's structure but with its own starting spins, with VASP's own PAW files and energies of the elements. Our DFT code's values are in brackets.", "It has space group P2/m, with a = 6.881 Å (6.873 Å), b = 4.226 Å (4.225 Å), c = 7.354 Å (7.350 Å), β = 110.06° (110.06°), and no atom shifted by more than 0.002 Å within the cell.", "Formation energy: −1.429 eV per atom (−1.425).", "Volume: 25.11 Å³ per atom (25.06).", "Gap: 1.50 eV (1.49)."], "run_times": {"this_calculation": ["The learned potential PET-OMat, finite-difference Hessian to precondition DFT's relaxation, 2 runs (8 atoms): 9 to 10 s each on 4 vCPUs (Intel Xeon)."]}}], "notes_on_the_results": {"notes": ["Through its 6 Se, Li1 shares edges with 6 Li, 4 Pb and 2 Th, and corners with 6 Th. Through its 6 Se, Li2 shares edges with 6 Li, 2 Pb and 4 Th, and corners with 6 Pb. Through its 6 Se, Pb shares edges with 6 Li, 2 Pb and 4 Th, and corners with 6 Li. Through its 6 Se, Th shares edges with 6 Li, 4 Pb and 2 Th, and corners with 6 Li.", "No moments survive from a start with parallel spins.", "The band gap is indirect, from a point near k = (0.03, 0.11, −0.51) to Γ. The least direct gap lies at the zone-boundary point k = (0.5, 0, −0.5). Here k is in the reciprocal axes of the conventional cell.", "Spin–orbit coupling narrows the gap in r²SCAN+rVV10 little, if at all. In our tests on such compounds of Pb, Bi or Po, that gap was typically 20 to 30% narrower than HSE06's, which may itself be too wide."], "on_the_method": {"known_error": "On compounds with a large volume per atom in our tests, it missed measured formation enthalpies by 0.06 eV per atom and volumes by 1.7% on average. Its competing phases and elements may have used any of our builds. Put on one zero, their energies agreed within 0.13 meV per atom in nine of ten, but about one magnetic run in fifty ended in another state."}}, "run_times": {"relaxation_and_ground_state": ["The learned potential PET-MAD, first guess at the structure, which DFT may not use (8 atoms): 12 s on 4 vCPUs (AMD EPYC).", "Our DFT code, r²SCAN+rVV10 single point, 2 runs (8 atoms): 8 s (32 k-points) and 13 s (48 k-points, spin-polarised) on 4 vCPUs (AMD EPYC).", "Our DFT code, r²SCAN+rVV10 relaxation (8 atoms, 48 k-points, 6 steps): 22 s on 4 vCPUs (Intel Xeon).", "Our DFT code, r²SCAN+rVV10 relaxation (8 atoms, 200 k-points, 3 steps): 10 s on 16 vCPUs (Intel Xeon).", "Our DFT code, r²SCAN+rVV10 single point with band energies (8 atoms, 48 k-points, bands at 115 k-points): 10 s on 16 vCPUs (Intel Xeon).", "Our DFT code, r²SCAN+rVV10 single point with band energies, 2 runs (8 atoms, 48 k-points): 15 s (bands at 26 k-points) and 20 s (bands at 56 k-points) on 4 vCPUs (Intel Xeon).", "Our DFT code, r²SCAN+rVV10+SOC single point with band energies (8 atoms, 32 k-points, bands at 14 k-points): 13 s on 16 vCPUs (AMD EPYC).", "Together these used 15 vCPU-minutes."]}}